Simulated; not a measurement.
{"formula": "GaAl7N8", "space_group": "Cm", "property": "Bader charges", "method": {"name": "r²SCAN, with Bader's analysis of the density", "program": "our DFT code", "known_error": "In our tests on over 100 crystals, our DFT code's and VASP's mean charges of an element differed by 0.01 e in the median, and by about 0.3 e at most, in perchlorates, where our DFT code's match a calculation with all the electrons."}, "notes": ["Sites are numbered by element in the order of the structure's list, and are given only where an element's atoms differ by 0.05 e or more.", "A Bader charge is not an oxidation state: in a salt it's usually smaller, and in an alloy it also counts how the atoms share the space.", "Our own script averages the atoms' charges, and gives any maximum of the density on a bond between two like atoms of a non-metal or metalloid to those atoms.", "The remaining notes are on the crystal's structure and ground state.", "The gap in r²SCAN is typically 20 to 30% too narrow, by our tests."], "structure": {"cell": {"a": 10.018, "b": 6.231, "c": 7.364, "beta": 132.88}, "sites": [["Ga", "2a", 0, 0, 0], ["Al", "2a", 0.0854, 0, 0.6667], ["Al", "2a", 0.5012, 0, 0.0005], ["Al", "2a", 0.5827, 0, 0.666], ["Al", "4b", 0.2511, 0.2502, 0.5007], ["Al", "4b", 0.3348, 0.2494, 0.1681], ["N", "2a", 0.3109, 0, 0.0007], ["N", "2a", 0.3929, 0, 0.6667], ["N", "2a", 0.8053, 0, 1], ["N", "2a", 0.8928, 0, 0.6602], ["N", "4b", 0.0613, 0.2506, 0.5007], ["N", "4b", 0.1471, 0.2547, 0.1709]], "relaxed_in": "r²SCAN", "starting_structure": "an ordered model of a disordered alloy, made by putting other elements into a structure from the Materials Project or the Crystallography Open Database and relaxing it with the learned potential PET-OMat"}, "values": {"mean_charges_e": {"Ga": 1.64, "Al": 2.49, "N": -2.38}, "charges_of_unlike_sites_e": {"N1": -2.48, "N2": -2.48, "N3": -2.28, "N4": -2.28, "N5": -2.48, "N6": -2.28}, "mean_basin_volumes_Å3": {"Ga": 8.9, "Al": 3.8, "N": 16.6}}, "ground_state": {"method": "r²SCAN", "program": "our DFT code", "energy_above_hull_meV_per_atom": 3, "magnetic_order": "none"}, "run_times": {"this_property": ["Our DFT code, r²SCAN single point with Bader charges (16 atoms, 245 k-points): 10 s on 16 vCPUs (AMD EPYC)."]}}